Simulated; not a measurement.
{"formula": "Ca2Au7Zn2", "space_group": "C2/m", "property": "Bader charges", "method": {"name": "r²SCAN, with Bader's analysis of the density", "program": "our DFT code", "known_error": "In our tests on over 100 crystals, our DFT code's and VASP's mean charges of an element differed by 0.01 e in the median, and by about 0.3 e at most, in perchlorates, where our DFT code's match a calculation with all the electrons."}, "notes": ["Sites are numbered by element in the order of the structure's list, and are given only where an element's atoms differ by 0.05 e or more.", "A Bader charge is not an oxidation state: in a salt it's usually smaller, and in an alloy it also counts how the atoms share the space.", "Our own script averages the atoms' charges, and gives any maximum of the density on a bond between two like atoms of a non-metal or metalloid to those atoms.", "Electrons between the atoms, as in an electride, count as an atom's unless the density has a maximum there.", "The values leave out spin–orbit coupling."], "structure": {"cell": {"a": 10.262, "b": 9.1, "c": 5.391, "beta": 116.41}, "sites": [["Ca", "4g", 0, 0.2465, 0], ["Au", "2c", 0, 0, 0.5], ["Au", "4i", 0.2736, 0, 0.0148], ["Au", "8j", 0.163, 0.2544, 0.6453], ["Zn", "4i", 0.2687, 0, 0.5119]], "relaxed_in": "r²SCAN", "starting_structure": "a calculated one from the Alexandria database"}, "values": {"mean_charges_e": {"Ca": 1.48, "Au": -0.57, "Zn": 0.5}, "charges_of_unlike_sites_e": {"Au1": -0.48, "Au2": -0.58, "Au3": -0.58}, "mean_basin_volumes_Å3": {"Ca": 14.1, "Au": 24.0, "Zn": 14.7}}, "ground_state": {"method": "r²SCAN", "program": "our DFT code", "energy_above_hull_meV_per_atom": 61, "magnetic_order": "none"}, "run_times": {"this_property": ["Our DFT code, r²SCAN single point with Bader charges (11 atoms, 441 k-points): 29 s on 16 vCPUs (Intel Xeon)."]}}